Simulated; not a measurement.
{"formula": "Cs5KH6", "space_group": "C2/m", "property": "relaxed structure and formation energy", "method": {"name": "r²SCAN+rVV10", "program": "dft"}, "notes": ["A learned potential took the relaxation's first steps, and DFT finished it. No distortion of lower symmetry was looked for, except any that an order of spins or orbitals brings, so the crystal may be unstable against one.", "The hull is built from a list of measured and predicted phases of these elements, in the same method. Most of those were relaxed by a learned potential and then loosely by DFT, which in a few left the potential's cell as it was.", "The formation energy leaves out zero-point energy, which matters with so much hydrogen.", "A label such as Cs1 counts that element's sites, in the structure's order.", "The formation energy is relative to bcc Cs, bcc K and H₂ molecules.", "Our list of phases has no other structure of this formula, so none was compared.", "The gap in r²SCAN+rVV10 is typically 20 to 30% too narrow, by our tests."], "structure": {"cell": {"a": 7.583, "b": 13.111, "c": 7.56, "beta": 109.52}, "sites": [["Cs", "2a", 0, 0, 0], ["Cs", "4g", 0, 0.331, 0], ["Cs", "4h", 0, 0.1665, 0.5], ["K", "2d", 0, 0.5, 0.5], ["H", "4i", 0.2675, 0, 0.7411], ["H", "8j", 0.2362, 0.3434, 0.739]], "relaxed_in": "r²SCAN+rVV10", "before_relaxation": {"source": "a calculated one from the Alexandria database", "space_group": "C2/m", "cell": {"a": 7.678, "b": 13.293, "c": 7.663, "beta": 109.49}, "sites": [["Cs", "2a", 0, 0, 0], ["Cs", "4g", 0, 0.3338, 0], ["Cs", "4h", 0, 0.1669, 0.5], ["K", "2d", 0, 0.5, 0.5], ["H", "4i", 0.2649, 0, 0.7404], ["H", "8j", 0.238, 0.3423, 0.741]]}}, "values": {"formation_energy_eV_per_atom": -0.287, "energy_above_hull_meV_per_atom": 15, "cohesive_energy_eV_per_atom": 1.86, "band_gap_eV": 2.62, "gap_is_direct": true, "least_direct_gap_eV": 2.62, "density_g_per_cm3": 3.33, "volume_Å3_per_atom": 29.52, "magnetic_order": "none", "dimensions_of_bonding": 3, "is_polar": false, "nearest_neighbours_Å": {"K–H": 2.92, "Cs–H": 3.08}, "neighbours": {"Cs1": "6 H (4 at 3.08 and 2 at 3.26 Å) [CsH₆ octahedron, angles 84 to 96°]", "Cs2": "6 H (2 at 3.08, 2 at 3.09 and 2 at 3.24 Å) [CsH₆ octahedron, angles 84 to 93°]", "Cs3": "6 H (4 at 3.11 and 2 at 3.12 Å) [CsH₆ octahedron, angles 84 to 93°]", "K": "6 H (4 at 2.92 and 2 at 2.93 Å) [KH₆ octahedron]", "H1": "1 K at 2.93 Å and 5 Cs (2 at 3.09, 2 at 3.12 and 1 at 3.26 Å)", "H2": "1 K at 2.92 Å and 5 Cs (2 at 3.08, 2 at 3.11 and 1 at 3.24 Å)"}, "lowest_mixture_of_other_formulas": [{"formula": "CsH", "space_group": "Pm-3m", "share_of_atoms": 0.833, "formation_energy_eV_per_atom": -0.3, "structure_is_from": "the Materials Project"}, {"formula": "KH", "space_group": "Fm-3m", "share_of_atoms": 0.167, "formation_energy_eV_per_atom": -0.309, "structure_is_from": "the Materials Project"}], "energy_above_that_mixture_meV_per_atom": 15}, "notes_on_the_results": {"notes": ["The CsH in the mixture lies 7 meV per atom below a measured form, which is in space group Fm-3m (COD 9008622).", "The relaxed crystal is itself among the listed phases, one from Alexandria.", "No moments survive from a start with parallel spins.", "The band gap is direct, at Γ. The valence bands are as high at the zone-boundary point k = (0, 1, 0), to within 0.01 eV. Here k is in the reciprocal axes of the conventional cell."], "on_the_method": {"known_error": "On compounds with a large volume per atom in our tests, it missed measured formation enthalpies by 0.06 eV per atom and volumes by 1.7% on average. Its competing phases and elements may have used any of our builds. Put on one zero, their energies agreed within 0.13 meV per atom in nine of ten, but about one magnetic run in fifty ended in another state."}}, "run_times": {"relaxation_and_ground_state": ["The learned potential PET-MAD, first guess at the structure, which DFT may not use (12 atoms): 10 s on 4 vCPUs (AMD EPYC).", "r²SCAN+rVV10 single point (12 atoms, 3×3×3 k-mesh, spin-polarised): 14 s on 4 vCPUs (Intel Xeon).", "r²SCAN+rVV10 single point (12 atoms, 5×5×5 k-mesh): 11 s on 16 vCPUs (Intel Xeon).", "r²SCAN+rVV10 relaxation (12 atoms, 3×3×3 k-mesh, 5 steps): 8 s on 16 vCPUs (Intel Xeon).", "r²SCAN+rVV10 single point with band energies (12 atoms, 3×3×3 k-mesh, bands at 76 k-points): 9 s on 16 vCPUs (Intel Xeon).", "r²SCAN+rVV10 single point with band energies (12 atoms, 3×3×3 k-mesh, bands at 18 k-points): 16 s on 4 vCPUs (Intel Xeon).", "Together these used 10 vCPU-minutes."]}}